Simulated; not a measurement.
{"film": "amorphous In–Sn oxide (In:Sn = 9:1)", "defect": "one added H", "series": "Added H atoms in amorphous In–Sn oxide (In:Sn = 9:1), from site to site", "method": "Plane-wave PAW DFT in our DFT code, at the one k-point (¼, ¼, ¼) and at the film's own fixed lattice. r²SCAN found the structures, with the middle of a smooth cutoff at 330 eV in the searches and then at 540 eV. HSE06, DD-PBE0 and HISS are single points at those structures, at 510 eV. DD-PBE0 has 1/ε∞ = 0.242 of exact exchange, by the film's calculated ε∞, and HISS is a double range-separated hybrid. An even number of electrons was relaxed without spin, and then tested for a lower magnetic state in r²SCAN, but in the hybrids only at saddles with a narrow gap. \"HSE06, relaxed\" is no single point, but has each structure converged again in HSE06. At each charge DFT relaxed starting structures about the site, and for a full shell that stayed there a learned potential proposed more. The lowest form at the site was taken, which needn't be the lowest in the cell. Where hops were searched, it then settled, step by step, into any lower minimum that it reaches with its electrons kept, either over less than 0.2 eV or, if that minimum is no hop away, by a way no higher than its lowest hop. Values are for the settled form unless they say otherwise. H was searched throughout one sphere, of radius 3.5 Å about an O, so its forms lie at different places. At +1 it's a hydroxyl. At −1 it was searched as H⁻ on metal, and separately as a hydroxyl beside two electrons that metals trap within 4.2 Å of the H, and a level takes the lower of those in each method unless it says otherwise. That second search mostly began by drawing two metals together as the O between them made way, or by making room for a lone pair on any Sn, Sb or Ge. It had no learned potential, hops or settling, so how fast its form arises is unknown, and charge 0 wasn't started from it. A formation energy has the Fermi level at the conduction edge, counts O from ½O₂ and H from ½H₂ at rest, and has Kumagai and Oba's correction for a charge's images. A level (q/q′) is the Fermi level at which those charges tie. Levels are counted from the same method's conduction edge in the perfect cell, with its atoms at rest, so a negative one is in the gap and a positive one in the band. That edge is at Γ, from a 2×2×2 mesh. Electrons that spread over more than a quarter of the atoms are the band's, and give no value. Atoms' shares and charges, lengths and harmonic wavenumbers are r²SCAN's. A free energy adds the ideal gas and three modes for each atom that comes or goes, and no other change in the film's vibrations or edges. To see whether the glass itself had relaxed, each full shell's form was undone, with any missing O put back in the best of up to 25 holes. A form one hop away wasn't, and may include such a gain. It's the end of one of the lowest few hops, and others may end lower. A metal counts as bonded to O and to H within 2.65 and 2.45 Å for In and 2.6 and 2.35 Å for Sn. A bond to O is broken or made if it passes that by 0.15 Å on both sides. Coordinates are in Å from the O, the vacant site, the H or the middle of two H.", "film's_making": "The film is modelled by 6 cubic and periodic cells of 153 atoms, with no surface and no hydrogen of their own. They're fully oxidised (In at +3, Sn at +4), so no cation dopes them, and they have no carriers. A learned potential cooled each from a melt, at 30 K/ps from 1,900 to 700 K, at no pressure. Its cations began mixed at random, and cells so small can't show whether they would separate. 6 more of this film's cells were dropped for beginning to crystallise. r²SCAN relaxed the cells to zero pressure, though a cube keeps a shear stress, mostly of 1 to 2 GPa, and aged them: it put a vacancy (neutral, and +2) or a proton at each O, or a hydride beside each metal atom, relaxed, undid that and relaxed again, and kept forms that were over 0.04 eV lower with no O–O or metal–metal bond. A wider search can still find lower ones. A sputtered or ALD film isn't made so, and its structure may differ.", "known_errors": "A random sample of defects was repeated, across some tens of amorphous oxides of In or Sn with various other cations. At the same structures, 34 r²SCAN levels differed in VASP by 0.03 eV, and 70 formation energies by 0.05 (root mean squares; 2 and 4% of the gap). From each method's conduction edge, 136 levels lay on average 0.53 eV higher in r²SCAN than in the RPA with G₀W₀'s edge, and 0.38 higher in HSE06 (20 and 14% of G₀W₀'s gap). DD-PBE0's and HISS's differed from the RPA's by 2 and 4% of it (root mean squares), though their gaps are 19 and 23% wider. None of those was a one-electron level, or that of a hydroxyl's own search. At 16 sites in ten oxides with other cations than In, Ga and Zn, about 50% more starts were added to r²SCAN's search for a hydroxyl at −1. Fourteen kept their energy within 0.05 eV. One came out 0.09 eV higher, and one 0.74 lower, which lowers its level by about a third of r²SCAN's gap. The following tests are of the same methods in amorphous In–Ga–Zn oxides. At 34 sites r²SCAN's search was repeated with twice the effort and another seed. Of their 60 forms, 49 kept their energy within 0.05 eV. Seven came out lower, by up to 0.4 eV (about 30% of r²SCAN's gap), and four higher, by up to 0.75. Forms in five compositions were relaxed again in cells eight times as large, in r²SCAN at the lower cutoff and with no new search. Some bare vacancies then gave their electrons to the band, and fell by 0.4 to 1.5 eV (30% of r²SCAN's gap or more), so the small cell can hold forms that a film wouldn't. They were all three neutral ones whose filled level lay within 0.3 eV of the conduction edge, three of 13 from there to 0.7, and seven of nine at +1 within 0.6, but none of 13 deeper forms. With electrons kept at the defect, 39 levels moved by 0.05 eV (root mean square; 4% of that gap), and 81 formation energies by 0.06, but 20 others, in which more than five atoms move over 0.5 Å, by 0.18 (15%). Those tests were made before the hydroxyl was searched at −1. With about twice the starts its energy stayed within 0.05 eV at 17 of 24 sites, fell at six, by up to 0.3 eV (about 25% of r²SCAN's gap), and rose at one, by 0.4. A site then also starts from the whole cell's other minima, which lowered about one in eight, by a median of 0.3 eV and up to 1.2. Others may be missed by as much. In cells eight times as large, 20 forms with two electrons trapped beside one H were relaxed again too. Five of the nine whose filled level lay over r²SCAN's conduction edge or within 0.3 eV of it gave them to the band, but none of 11 deeper ones. With their electrons kept, their levels moved by 0.05 eV (root mean square; 3% of r²SCAN's gap). With the hydroxyl, 13 r²SCAN levels differed in VASP by 0.02 eV (2% of the gap), and 11 lay on average 0.57 eV over the RPA's, HSE06's 0.36 over, DD-PBE0's 0.04 under and HISS's 0.06 over (19, 12, 1 and 2% of G₀W₀'s gap). The correction for images puts its whole charge at the H, which by a model of two point charges lowers its level by about 0.02 eV.", "lab_check": "Nothing that this method gives for defects in this film has been checked against measurements. Against six measured amorphous oxides with Sn or Mg, HSE06's gaps were on average 31% too narrow, and HISS's and DD-PBE0's 12 and 15% off (root mean squares). What follows is of the same method in oxides of In, Ga and Zn alone. We found no measured thermodynamic level or formation energy of this defect in an amorphous film, so those and their trends with composition are unchecked. r²SCAN and HSE06 make H a shallow donor in crystalline ZnO, In₂O₃ and β-Ga₂O₃, as H or muonium is observed to be, while DD-PBE0 and HISS put its (+1/−1) level 0.3 eV under β-Ga₂O₃'s conduction edge. In dense amorphous InGaZnO₄ each method makes the lowest H⁺ stabler than the lowest H⁻ up to the conduction edge, in all eight cells, and in HSE06 no neutral atom was stable at any of 58 sites, as measured carriers and muons imply. A hydroxyl beside two trapped electrons, which was searched after that check, is stabler than the cell's lowest H⁺ at the edge in one of them in DD-PBE0 and HISS, and in none in r²SCAN or HSE06. With no bar set, H⁻'s filled level there (at the 50 or so sites where it stood out from the valence band) was on average 27% shallower in HSE06 than a measured state that grows with H but may be OH's, and 3 to 6% deeper in HISS and DD-PBE0. Five of hydrogen's harmonic wavenumbers in crystalline ZnO and In₂O₃ were 5.3% from measured ones in r²SCAN (root mean square, with the stretches' anharmonicity taken out), which just misses our bar of 5%. HSE06's gap of amorphous InGaZnO₄ is 21% under measured ones, and DD-PBE0's and HISS's are 8 to 9% over.", "cell": {"atoms": "In54 Sn6 O93", "side_Å": 12.66, "film's_density_g/cm³": 6.94}, "site": "cell 3, site 117, an O that was chosen at random, apart from its cell's others", "cell's_gap_eV": {"r²SCAN": 1.15, "HSE06": 2.1, "DD-PBE0": 2.72, "HISS": 3.06, "HSE06, relaxed": 2.2}, "calculated_static_permittivity_in_the_correction": 17.5, "charges": [{"charge": "+1", "starting_structures": "56, of which 16 went to another place or bonding", "hydrogen_is": "a hydroxyl", "hydrogen": [{"nearest_O_Å": 0.984, "next_O_Å": 1.93, "between_those_O_Å": 2.88, "nearest_O's_metals": "In at 2.24 Å (6 O), In at 2.25 Å (6 O), In at 2.51 Å (6 O)", "Bader_charge_e": 0.6}], "from_the_chosen_site_Å": 1.82, "film's_change": {"furthest_move": "O by 0.89 Å", "move_over_0.5_Å": "2 O", "bonds_broken": "4 In–O", "bonds_made": "1 In–O"}, "atoms_within_3.5_Å_xyz": "H 0.00 0.00 0.00; O 0.02 0.21 -0.96; O 0.57 -0.52 1.77; O -1.65 0.71 1.78; In 2.03 1.18 -1.16; In -1.93 -0.50 -1.84; O 2.55 -0.80 -0.46; In -1.40 -1.41 1.92; O -2.06 -1.84 -0.21; In 1.19 -1.87 -1.72; In 0.21 1.56 2.40; O 1.03 2.90 -0.45; In -1.03 2.83 -0.82; In 2.46 -1.26 1.65; O -2.56 1.50 -1.43", "H's_wavenumbers_cm⁻¹": [3379, 1052, 793], "formation_energy_eV": {"r²SCAN": -1.35, "HSE06": -1.24, "DD-PBE0": -0.97, "HISS": -0.87, "HSE06, relaxed": -1.2}, "of_which_the_images'_correction_in_r²SCAN_eV": 0.06, "to_add_for_a_free_energy_eV": {"for its H, against 0.05 bar of H₂": {"100 °C": 0.44}}}, {"charge": "0", "searched_without": "any start from the hydroxyl beside trapped electrons, which with one electron may be a form too, and the lowest", "starting_structures": "2, of which 2 gave electrons to the conduction band", "no_form": "r²SCAN found none here, and the hybrids weren't tried."}, {"charge": "−1", "searched_as": "H⁻ on metal", "starting_structures": "45, of which 4 went to another place or bonding and 16 gave electrons to the conduction band", "hydrogen_is": "H on metal", "hydrogen": [{"nearest_O_Å": 2.525, "its_metals": "In at 1.90 Å (5 O), In at 1.97 Å (5 O)", "Bader_charge_e": -0.47}], "from_the_chosen_site_Å": 2.83, "film's_change": {"furthest_move": "O by 0.27 Å"}, "atoms_within_3.5_Å_xyz": "H 0.00 0.00 0.00; In -0.91 0.62 1.55; In 0.60 0.33 -1.85; O -0.61 -1.72 1.75; O 1.10 -1.81 -1.39; In 1.09 -2.20 0.71; O -0.24 2.20 -1.31; O 1.00 1.56 1.84; O 2.61 0.90 -0.93; O -2.76 -0.22 0.92; O -1.34 -0.13 -2.62; In 2.83 0.90 1.14; O 3.02 -1.31 0.63; In -2.26 1.87 -1.74", "H's_wavenumbers_cm⁻¹": [1496, 846, 558], "highest_filled_Kohn–Sham_level_with_over_8%_on_H,_where_near_or_over_the_valence_edge_eV": {"r²SCAN": -0.71, "HSE06": -1.45, "DD-PBE0": -2.06, "HISS": -2.23, "HSE06, relaxed": -1.56}, "formation_energy_eV": {"r²SCAN": 1.61, "HSE06": 1.45, "DD-PBE0": 1.18, "HISS": 0.97, "HSE06, relaxed": 1.4}, "of_which_the_images'_correction_in_r²SCAN_eV": 0.09, "to_add_for_a_free_energy_eV": {"for its H, against 0.05 bar of H₂": {"100 °C": 0.29, "250 °C": 0.41}}}, {"charge": "−1", "searched_as": "a hydroxyl beside two trapped electrons", "starting_structures": "88, of which 62 gave electrons to the conduction band, 7 went to another place or bonding and 7 trapped their charge elsewhere in the film. The structure given was relaxed from a minimum of another search in this cell", "hydrogen_is": "a hydroxyl", "hydrogen": [{"nearest_O_Å": 0.981, "next_O_Å": 1.78, "between_those_O_Å": 2.64, "nearest_O's_metals": "In at 2.15 Å (6 O), In at 2.21 Å (6 O), In at 2.56 Å (6 O)", "Bader_charge_e": 0.59}], "trapped_electrons": {"of_the_highest_filled_level": "Sn with 4 O has 23% (and gains 0.89 e), In with 5 O has 10% (and gains 0.26 e)", "closest_of_those_metals": "Sn–In at 3.01 Å, against 3.82 in the perfect film"}, "from_the_chosen_site_Å": 3.05, "film's_change": {"furthest_move": "O by 2.35 Å", "move_over_0.5_Å": "1 O, 1 Sn and 1 In", "bonds_broken": "1 In–O and 2 Sn–O", "bonds_made": "4 In–O"}, "atoms_within_3.5_Å_xyz": "H 0.00 0.00 0.00; O -0.29 0.51 -0.78; O 0.49 -1.62 0.56; In 0.41 -1.82 -1.58; O 0.82 0.13 2.44; In -0.95 -1.12 2.16; In 0.54 2.49 -0.81; In -2.43 0.15 -1.19; In 2.51 -0.76 1.56; O -1.60 -1.77 -1.95; O -2.90 0.77 0.79; O 1.57 2.63 1.07; In -0.13 2.42 2.31; O 1.94 -0.89 -2.62; O -1.19 3.22 0.52; Sn 3.25 0.03 -1.25", "H's_wavenumbers_cm⁻¹": [3386, 996, 827], "trapped_electrons'_Kohn–Sham_level_eV": {"r²SCAN": -0.47, "HSE06": -1.04, "DD-PBE0": -1.64, "HISS": -1.64, "HSE06, relaxed": -1.12}, "formation_energy_eV": {"r²SCAN": 1.53, "HSE06": 1.29, "DD-PBE0": 1.02, "HISS": 0.96, "HSE06, relaxed": 1.24}, "of_which_the_images'_correction_in_r²SCAN_eV": 0.04, "to_add_for_a_free_energy_eV": {"for its H, against 0.05 bar of H₂": {"100 °C": 0.44}}, "relaxed_at_+1,_in_r²SCAN_at_the_lower_cutoff": {"over_the_form_given_at_+1_eV": 1.78, "film's_furthest_atom_from_its_first_place_Å": 2.17}}], "level_(+1/−1)_from_the_conduction_edge_eV": {"r²SCAN": 1.44, "HSE06": 1.26, "DD-PBE0": 0.99, "HISS": 0.92, "HSE06, relaxed": 1.22}, "that_level_with_each_form_at_−1_eV": {"searched as H⁻ on metal": {"r²SCAN": 1.48, "HSE06": 1.34, "DD-PBE0": 1.07, "HISS": 0.92, "HSE06, relaxed": 1.3}, "searched as a hydroxyl beside two trapped electrons": {"r²SCAN": 1.44, "HSE06": 1.26, "DD-PBE0": 0.99, "HISS": 0.92, "HSE06, relaxed": 1.22}}, "stable_charge_at_the_conduction_edge,_before_any_hop": {"r²SCAN": "+1", "HSE06": "+1", "DD-PBE0": "+1", "HISS": "+1", "HSE06, relaxed": "+1"}, "those_methods_agree_on_it": true, "notes": ["In the second form at −1, the film doesn't go back once the defect is undone, but in r²SCAN stays 1.85 eV over where it began."], "note_on_the_runs": "A run of rough relaxations has up to four, with the time of all and the steps of the longest.", "run_times": ["rough r²SCAN relaxations of a search, in our DFT code, 57 runs (153 to 154 atoms): 70 to 1,928 s each on 4 vCPUs (AMD EPYC, Intel Xeon).", "relaxations with a learned potential, and not DFT, 2 runs (154 atoms): 6 to 7 s each on one shared H100.", "r²SCAN relaxation and single point, in our DFT code, 6 runs (153 to 154 atoms): 173 to 437 s each on 8 vCPUs (AMD EPYC, Intel Xeon).", "single points in HSE06, DD-PBE0, HISS, with the search for lower states, in our DFT code, 4 runs (153 to 154 atoms): 41 to 70 s each on one H100.", "HSE06 relaxation and single point, in our DFT code, 4 runs (153 to 154 atoms): 22 to 32 s each on one H100.", "r²SCAN force constants by finite differences, in our DFT code, 3 runs (154 atoms): 343 to 557 s each on 8 vCPUs (AMD EPYC, Intel Xeon).", "the molecule H₂ in each method, in our DFT code (2 atoms): 97 s on 8 vCPUs (AMD EPYC).", "single points in r²SCAN, HSE06, DD-PBE0, HISS, with the search for lower states, in our DFT code (153 atoms): 149 s on one H100.", "single points in HSE06, with the search for lower states, in our DFT code (153 atoms): 39 s on one H100."]}